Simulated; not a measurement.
{"formula": "K2NpI2Cl4", "space_group": "I4/mmm", "property": "orbital make-up of the electronic states", "method": {"name": "r²SCAN+U (U = 1 eV on Np), with Löwdin's projections of the states", "program": "dft", "known_error": "We haven't tested it with a U on an f shell, and without a U another choice of orbitals often changes a share by 10 to 60% of itself, and typically moves a centre by 0.1 eV, or by 0.3 for an early metal's d and 0.7 for a metal's p."}, "notes": ["The DFT code projects the states on free atoms' orbitals, made orthogonal by Löwdin's method, and our own script averages over energy, so counts and shares are approximate.", "A shell's centre is the mean energy of the middle 80% of its filled states, over all its element's atoms, and its marks are the means around their 10% and 90% points. Its count includes its share of the bonds, so a formally empty shell has one too.", "Energies are from the valence-band top, and states are counted down to −12 eV, or −17 for K 3p, Np 6d, I 5p and Cl 3p. A shell may have gaps between its marks, so its centre is a mean and needn't be a level. Weight in a distant band can pull a mark far out, and the centre too.", "The U lowers the filled states of the shell that it acts on and raises the empty ones, so these figures depend on its size.", "In reality the 5f states of Np are much changed by spin–orbit coupling and by correlation, which are left out, so their figures are only a rough guide.", "The shares of the highest filled and the lowest empty state are means over any states that are degenerate with them. Those within 0.3 eV can differ, since a flatter band nearby can outweigh that state.", "The rest of the states lies in shells that aren't named, such as most elements' outer s, or in no orbital, as between the atoms. Most metals' empty p shells aren't projected on, so their neighbours' counts and shares take in part of that weight.", "The d shell of Np is wide enough to take in part of the neighbours' states, so its weight in the filled states can be too high.", "These states are calculated without spin–orbit coupling, which would split I 5p.", "The remaining notes are on the crystal's structure and ground state.", "The ground state's moments on neptunium are the spins alone, without the orbital moments that spin–orbit coupling brings. The real moments on neptunium, and their order, may be quite different, or they may vanish.", "With spin–orbit coupling a gap in r²SCAN+U is usually too narrow, so it needn't be nearer the real one than the gap without.", "r²SCAN+U can choose the wrong magnetic order, or give one to a crystal that really has none."], "caution": "The crystal's structure or ground state is in some doubt; see the notes after the results.", "values": {"filled_shells": {"K 3p": {"electrons_per_atom": 6.0, "centre_eV": -12.72, "lower_mark_eV": -12.7, "upper_mark_eV": -12.7}, "Np 6d": {"electrons_per_atom": 2.3, "centre_eV": null, "lower_mark_eV": null, "upper_mark_eV": -1.3}, "Np 5f": {"electrons_per_atom": 3.8, "centre_eV": -0.79, "lower_mark_eV": -1.9, "upper_mark_eV": -0.1}, "I 5p": {"electrons_per_atom": 5.4, "centre_eV": -0.71, "lower_mark_eV": -1.9, "upper_mark_eV": -0.2}, "Cl 3p": {"electrons_per_atom": 5.4, "centre_eV": -1.8, "lower_mark_eV": -2.8, "upper_mark_eV": -0.7}}, "shares_within_0.3_eV_of_the_valence_band_top_percent": {"I 5p": 48, "Np 5f": 28, "Cl 3p": 22, "the rest": 1}, "shares_within_0.3_eV_of_the_conduction_band_bottom_percent": {"Np 5f": 83, "Cl 3p": 11, "I 5p": 4, "the rest": 2}, "shares_of_the_highest_filled_state_percent": {"Np 5f": 37, "I 5p": 33, "Cl 3p": 28, "the rest": 1}, "shares_of_the_lowest_empty_state_percent": {"Np 5f": 85, "I 5p": 9, "Cl 3p": 5, "the rest": 2}}, "structure": {"cell": {"a": 7.469, "c": 11.658}, "sites": [["K", "4d", 0, 0.5, 0.25], ["Np", "2a", 0, 0, 0], ["I", "4e", 0, 0, 0.2605], ["Cl", "8h", 0.2446, 0.2446, 0]], "relaxed_in": "r²SCAN+U (U = 1 eV on Np)", "starting_structure": "a calculated one from the Alexandria database"}, "ground_state": {"method": "r²SCAN+U", "program": "dft", "energy_above_hull_meV_per_atom": 83, "magnetic_order": "antiferromagnetic"}, "notes_on_the_results": {"notes": ["Part of Np 6d lies far down, among the s bands, which pull its lower mark down to −13.8 eV, and can pull its centre too, which comes out at −3.90 eV, so neither is given as a value.", "The highest energy at which K 3p holds most of the states is −12.69 eV, and the next band begins 1.65 eV above that.", "The remaining notes are on the crystal's structure and ground state.", "The spins lie 7.5 Å or more apart and hardly couple, so they would be paramagnetic at all but the lowest temperatures.", "The electrons with a U may settle in several states, and this is the lowest that a search found in this cell."]}, "run_times": {"this_property": ["r²SCAN+U single point with density of states (18 atoms, 48 k-points, 320-point k-mesh for the density of states, spin-polarised): 79 s on 16 vCPUs (Intel Xeon)."]}}